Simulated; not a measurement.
{"property": "capture of carriers at a defect's level", "host": "bulk 2H-MoS₂", "formula": "MoS2", "space_group": "P6_3/mmc", "defect": "an interstitial H", "symbol": "H_i", "level": "(0/-1)", "series": ["Capture at the levels of H_i in bulk 2H-MoS₂", "Capture at the (0/-1) level of H_i in bulk 2H-MoS₂, alone and with a neighbouring defect", "Capture at the (0/-1) level of interstitials in bulk 2H-MoS₂", "Capture at the (0/-1) level of interstitial H, in several hosts"], "method": "Every value is calculated by DFT, and not measured, in our plane-wave PAW DFT code. Each is under its method's name: the screened hybrid HSE06; DD-r²SCAN, which is r²SCAN with a share of 1/ε∞ = 0.084 of unscreened exact exchange; the middle-range hybrid HISS; or plain r²SCAN, whose gap is too narrow. The cell has 120 sites, on the measured lattice (Physical Review B 65, 0921051, 2002), with one mean-value k-point and smooth cutoffs centred on 480 eV (HSE06 and HISS) and 510 eV (DD-r²SCAN and r²SCAN). Each charge's start came from a search of many sites, shapes and spins in r²SCAN and HSE06, on an earlier build. HSE06 relaxed those starts. To find two states that a downhill path joins, one charge's structure is then given the other charge and relaxed. Each method relaxed both states at those spins, and followed each along the line through the minima, with closed shells kept unpolarised. Lower electronic states were searched for at both minima's structures, and not at the other points. The points take a looser SCF tolerance than the default, which moved a test's energy by under 0.2 meV. Where the carrier leaves its orbital on the defect, the difference of the two curves is extended as a straight line. Levels have Kumagai and Oba's correction (Phys. Rev. B 89, 195205), and count from that method's own band edges. The ions beyond the cell are added, as a second vibration that a point charge displaces, to the relaxation energies, Huang–Rhys factors, light, barriers and cross-sections. Cross-sections follow Alkauskas, Yan and Van de Walle (Phys. Rev. B 90, 075202), on each method's anharmonic curves. All take HSE06's electron–phonon coupling with the bands within 26 meV of the edge, uncorrected for the cell's charge, and a point charge's Sommerfeld factor at HSE06's harmonic mean mass. That analysis is by our own code. There is no spin–orbit coupling, dispersion term, vibrational entropy or narrowing of the gap by vibrations.", "lab_check": {"result": "This kind missed most of the marks that were set before it was compared with measurements. Only its levels passed. The figures are HSE06's, mostly for Si, Ge and GaN, and no gate oxide or silicon nitride was checked.", "levels": "Passed in HSE06 and DD-r²SCAN, and missed in the other two. 55 of 57 were found, and missed by 0.13 eV on average (10% of the gap), and by up to 0.67. DD-r²SCAN's missed by 0.13, HISS's by 0.18 and r²SCAN's by 0.28. Differences within a host missed by 0.14 eV, which is 90% of their mean size, though those over 0.2 eV had the right sign in 93% of pairs. The only three in oxides (Ga₂O₃ and ZnO) were all about 0.4 eV too shallow (34 to 71% of their depth). HSE06's gaps of GaN and AlN are 8% too narrow, and the other hybrids' 5 to 16% too wide. Oxides' gaps may be further off.", "relaxation_energies": "Missed. 20 were too large by 0.17 eV on average (53% of the measured mean), as an offset and not a factor, and the other hybrids' were larger still. In GaN about 0.07 eV of that comes from how the measured ones are defined. Changes within a host were good to 28%, and those over 0.1 eV had the right sign in 96% of pairs. Ten phonon energies were 37% too low, largely as they leave out the ions beyond the cell.", "light": "Missed. All 16 energies were too low, by 0.45 eV on average (17%; DD-r²SCAN's missed by 12% and HISS's by 11%) and by up to 1.3 in ZnO, though changes over 0.2 eV within a host all had the right sign. Ten widths in GaN were within 11% on average, but their order was unreliable.", "cross_sections": "Missed badly. 30 of 44 got a value. The 16 that release under three times their relaxation energy were off by a median factor of 10, and by up to 10⁵. The other 14 were off by a median factor of about 6,000, and by up to 10¹⁰ or more, nearly all too low, as were all 7 at attractive centres.", "barriers": "Missed. The cross-sections' own had a value for only 11, which missed by 0.02 eV on average, or as much as their size. Of the 16 classical barriers on the curves, 8 were under 0.1 eV, and the rest were 0.12 to 2.3 eV. So a high barrier or a small cross-section here doesn't show that the real capture is slow."}, "known_error": "A random sample, of 69 levels of 25 defects, was repeated in HSE06 in a cell about twice as large, at one k-point. In gaps over 2 eV the levels moved by 0.3% of the gap on average, the relaxation energies by 1.5% of their mean and the barriers by 5% of theirs. In narrower gaps those were 1.3%, 7% and 27%, the last mostly in a few cases. Cross-sections typically moved under twofold, but at worst by over 10⁵ (in Ge). By the later, fuller set of those repeats, about one in nine distances between the minima, and one in seven Huang–Rhys factors, moved by 10% or more. Searching 26 crossings in all coordinates changed their barriers by about 20% of their mean, and lowered 5 by over 0.1 eV. In a small cell, VASP's HSE06 repeated 172 sums of the two relaxation energies to 0.3% of their mean in the wider gaps, and to 0.5% in the narrower. In one more it ended in another electronic state, and was 55% higher. A barrier that rests on an extended curve is rough. Searching 61 defects again, with three times the random moves, found a lower state at 7 of their 183 stable charges (4%).", "definitions": "Q is the mass-weighted distance along the straight line from the higher charge's minimum (x = 0) to the lower's (x = 1). A charge's relaxation energy is its energy at the other's structure above its own minimum. Its phonon energy is from the cell's curvature along Q about that minimum, and its Huang–Rhys factor counts the phonons in its relaxation. A barrier on the curves is the least classical energy at which the two states meet, with the carrier at its band's edge. Tunnelling or a crossing off the line can make a real activation energy far lower, and a repulsive centre's field adds to it. Marcus's is (released − λ)²/4λ, for the mean relaxation energy λ, where the two are within twofold. A capture is inverted if it releases more than the final charge's relaxation energy. Light's energies are vertical ones, between the level and that band's edge. They're given where they lie in the gap and both charges keep the carrier on the defect, and don't show that it glows. A width is at half height, for a Gaussian. It takes one vibration along the line for all those in the cell, and so is narrower than they would give wherever soft and stiff ones both take part. A cross-section is for direct capture by many phonons alone, into one final structure, and is the coefficient over √(3kT/m), with the density-of-states mass. It leaves out capture through excited or hydrogen-like states, other vibrations, Auger capture and light, so a real one can be far larger. The carrier is taken to be in its band, though many oxides trap holes by themselves. A host's atom between the sites, with an empty site beside it, has sometimes just swung aside by about 1 Å, with its bonds whole. A small v is a vacancy.", "notes_with_values_in_HSE06_unless_they_name_another_method": ["Some of these results are doubtful; see the notes after them."], "band_gap_eV": {"HSE06": 1.34, "DD-r²SCAN": 1.37, "HISS": 1.33, "r²SCAN": 0.99}, "level_above_valence_band_eV": {"HSE06": 1.15, "DD-r²SCAN": 1.12, "HISS": 1.33, "r²SCAN": 0.85}, "distance_between_the_minima_u½Å": {"HSE06": 1.3, "DD-r²SCAN": 1.18, "HISS": 1.42, "r²SCAN": 1.11}, "longest_move_of_an_atom_Å": {"HSE06": 0.23, "DD-r²SCAN": 0.21, "HISS": 0.24, "r²SCAN": 0.21}, "states": [{"charge": 0, "net_spin_μB": 1, "structure_in_HSE06": "One H lies between the sites, with 1 S at 1.38 Å.", "relaxation_energy_eV": {"HSE06": 0.1, "DD-r²SCAN": 0.09, "HISS": 0.1, "r²SCAN": 0.08}, "phonon_energy_meV": {"HSE06": 21, "DD-r²SCAN": 22, "HISS": 20, "r²SCAN": 22}, "Huang_Rhys_factor": {"HSE06": 4.6, "DD-r²SCAN": 4.0, "HISS": 5.1, "r²SCAN": 3.5}}, {"charge": -1, "net_spin_μB": 0, "structure_in_HSE06": "One H lies between the sites, with 1 S at 1.41 Å.", "relaxation_energy_eV": {"HSE06": 0.13, "DD-r²SCAN": 0.11, "HISS": 0.15, "r²SCAN": 0.09}, "phonon_energy_meV": {"HSE06": 27, "DD-r²SCAN": 27, "HISS": 27, "r²SCAN": 26}, "Huang_Rhys_factor": {"HSE06": 5.0, "DD-r²SCAN": 4.1, "HISS": 5.8, "r²SCAN": 3.5}}], "electron_capture": {"reaction": "H_i(0) + e⁻ → H_i(-1)", "centre": "neutral", "energy_released_eV": {"HSE06": 0.18, "DD-r²SCAN": 0.25, "HISS": -0.01, "r²SCAN": 0.14}, "barrier_rests_on_an_extended_curve_in": "HSE06, DD-r²SCAN and r²SCAN", "barrier_on_the_curves_eV": {"HSE06": 0.0, "DD-r²SCAN": 0.04, "HISS": 0.04, "r²SCAN": 0.01}, "Marcus's_barrier_eV": {"HSE06": 0.01, "DD-r²SCAN": 0.06, "HISS": 0.04, "r²SCAN": 0.01}, "emitted_light_eV": {"DD-r²SCAN": 0.14}, "absorbed_light_that_frees_the_carrier_eV": {"HSE06": 0.28, "DD-r²SCAN": 0.34, "HISS": 0.1, "r²SCAN": 0.22}, "direct_multiphonon_cross_section_at_300_K_cm²": {"HSE06": 6e-16, "DD-r²SCAN": 3.2e-16, "HISS": 3.3e-17, "r²SCAN": 5.8e-16}, "its_range_among_the_hybrids_in_decades": 1.3, "in_HSE06": {"coupling_eV_per_u½Å": 0.0054, "coupling_taken_at": "H_i(-1)", "Sommerfeld_factor_at_300_K": 1.0, "coefficient_at_300_K_cm³_per_s": 5.2e-09, "cross_section_cm²": {"150 K": 9.6e-16, "450 K": 4.3e-16}, "its_activation_energy_near_300_K_eV": -0.02}}, "hole_capture": {"reaction": "H_i(-1) + h⁺ → H_i(0)", "centre": "attractive", "energy_released_eV": {"HSE06": 1.15, "DD-r²SCAN": 1.12, "HISS": 1.33, "r²SCAN": 0.85}, "barrier_on_the_curves_eV": {"HSE06": "over 2.5", "DD-r²SCAN": "over 2.5", "HISS": "over 2.5", "r²SCAN": "over 2.5"}, "Marcus's_barrier_eV": {"HSE06": 2.28, "DD-r²SCAN": "over 2.5", "HISS": "over 2.5", "r²SCAN": 1.72}, "emitted_light_eV": {"HSE06": 1.05, "DD-r²SCAN": 1.03, "HISS": 1.23, "r²SCAN": 0.77}, "its_width_at_0_K_eV": {"HSE06": 0.1, "DD-r²SCAN": 0.1, "HISS": 0.1, "r²SCAN": 0.1}, "absorbed_light_that_frees_the_carrier_eV": {"HSE06": 1.29, "DD-r²SCAN": 1.22, "r²SCAN": 0.94}, "doubts_on_the_cross_section": "In HSE06 the capture releases over three times its relaxation energy, where one vibration gives far too little, and other routes usually take over. An attractive centre often captures much faster through its hydrogen-like states.", "direct_multiphonon_cross_section_at_300_K_cm²": {"HSE06": "under 1e-24", "DD-r²SCAN": "under 1e-24", "HISS": "under 1e-24", "r²SCAN": "under 1e-24"}, "in_HSE06": {"coupling_eV_per_u½Å": 0.028, "coupling_taken_at": "H_i(0)", "Sommerfeld_factor_at_300_K": 11.0}}, "agreement_between_methods": {"the_level_lies": {"in the gap's upper half": "HSE06, DD-r²SCAN and r²SCAN", "outside the gap": "HISS"}, "the_lower_barrier_on_the_curves_is": {"the electron's": "HSE06, DD-r²SCAN, HISS and r²SCAN"}, "the_electron's_capture_is": {"inverted": "HSE06, DD-r²SCAN and r²SCAN", "not inverted": "HISS"}, "the_hole's_capture_is": {"inverted": "HSE06, DD-r²SCAN, HISS and r²SCAN"}, "range_of_λ_among_the_hybrids_as_percent_of_its_mean": 26}, "atoms_in_HSE06": {"orbital_that_takes_the_carrier": "By Löwdin's projections at x = 0.5 and one k-point, which can make like atoms differ, it has 43% on Mo3 (mostly d), 8% on H1 (mostly s) and 6% on S1 (mostly s), and 9% on the half of the atoms that is furthest from the defect.", "bonds_and_near_distances_that_change_most_Å_from_0_to_-1": ["Mo3–S1 2.653 → 2.800", "S1–H1 1.381 → 1.409", "S8–Mo2 2.395 → 2.415", "Mo1–S7 2.394 → 2.415", "Mo3–S6 2.368 → 2.348", "Mo3–S9 2.367 → 2.356"], "columns": "atom | place at x = 0, in Å from the defect's middle | move to x = 1, in Å | moments at x = 0 and 1, in μB | Bader charges likewise", "nearest_atoms": ["H1 | 0.00 0.00 0.00 | 0.20 0.12 0.03 | 0.07 0.00 | 0.05 -0.03", "S1 | -0.84 -0.49 0.98 | 0.07 0.04 -0.10 | 0.12 0.00 | -0.46 -0.43", "S2 | 0.65 2.22 1.10 | 0.01 0.00 -0.01 | 0.00 0.00 | -0.67 -0.67", "S3 | 2.25 -0.54 1.10 | 0.01 0.01 -0.01 | 0.00 0.00 | -0.67 -0.67", "S4 | 0.64 -1.46 -2.01 | -0.01 -0.01 0.00 | 0.01 0.00 | -0.68 -0.67", "S5 | -0.95 1.29 -2.01 | -0.01 0.00 0.00 | 0.01 0.00 | -0.68 -0.67", "Mo1 | -0.94 1.30 2.61 | 0.02 -0.02 -0.02 | 0.03 0.00 | 1.28 1.27", "Mo2 | 0.65 -1.46 2.61 | -0.01 0.03 -0.03 | 0.03 0.00 | 1.28 1.27", "Mo3 | -2.58 -1.49 2.71 | 0.02 0.01 0.06 | 0.64 0.00 | 1.26 1.20", "S6 | -0.95 -0.55 4.14 | 0.02 0.01 0.01 | 0.00 0.00 | -0.69 -0.71", "S7 | -2.53 2.20 4.16 | 0.01 -0.01 -0.01 | 0.01 0.00 | -0.66 -0.68", "S8 | 0.64 -3.29 4.16 | 0.00 0.01 -0.01 | 0.01 0.00 | -0.66 -0.68", "S9 | -4.15 -0.53 4.21 | 0.00 0.01 0.02 | 0.01 0.00 | -0.66 -0.68"]}, "curves_in_HSE06": {"columns": "x | Q in u½Å | the cell's energy in eV above its own minimum, of H_i(0) | of H_i(-1). Brackets mark a point that the curve leaves out, as one charge's electrons are changing their state there or before it, and a dash one that wasn't obtained.", "points": ["-4.81 | -6.25 | 2.873 | –", "-3.71 | -4.82 | 1.380 | –", "-2.49 | -3.24 | 0.621 | (1.130)", "-1.21 | -1.58 | 0.139 | (0.558)", "0.00 | 0.00 | 0.000 | 0.133", "0.25 | 0.32 | 0.006 | 0.077", "0.50 | 0.65 | 0.024 | 0.035", "0.75 | 0.97 | 0.055 | 0.009", "1.00 | 1.30 | 0.099 | 0.000", "1.99 | 2.59 | 0.424 | 0.151", "2.96 | 3.85 | 0.996 | 0.603", "3.99 | 5.18 | 1.861 | 1.379", "5.16 | 6.71 | 3.095 | 2.546"]}, "host_crystal": {"primitive_cell_Å": ["3.1690 0.0000 0.0000", "-1.5845 2.7444 0.0000", "0.0000 0.0000 12.3240"], "supercell_matrix": [[4, 0, 0], [0, -1, -1], [3, 5, 0]], "nearest_image_Å": 12.7, "means_over_directions_in_r²SCAN": {"optical_permittivity": 11.87, "static_permittivity": 12.0, "mean_longitudinal_optical_phonon_meV": 49}, "masses_of_one_band_and_valley_in_HSE06": {"electron": {"density_of_states": 1.8, "harmonic_mean": 0.58}, "hole": {"density_of_states": 0.68, "harmonic_mean": 0.67}}}, "notes_on_the_results": {"notes_with_values_in_HSE06_unless_they_name_another_method": ["In HISS the level lies outside the gap, so one of the two charges would give up its carrier to a band."]}, "run_times": ["HSE06 relaxation and search for lower electronic states in our DFT code, 3 runs (121 atoms): 29 to 57 s each on one H100.", "HSE06 in our DFT code: both charges' relaxations, the points of both curves, and the searches for lower electronic states (121 atoms): 208 s on one H100.", "HSE06 relaxation of the perfect supercell, and band edges in the primitive cell, in our DFT code (120 atoms): 22 s on one H100.", "HSE06 electron–phonon couplings with the band edges in our DFT code (121 atoms): 146 s on one H100.", "DD-r²SCAN in our DFT code: both charges' relaxations, the points of both curves, and the searches for lower electronic states (121 atoms): 210 s on one H100.", "DD-r²SCAN relaxation of the perfect supercell, and band edges in the primitive cell, in our DFT code (120 atoms): 14 s on one H100.", "HISS in our DFT code: both charges' relaxations, the points of both curves, and the searches for lower electronic states (121 atoms): 309 s on one H100.", "HISS relaxation of the perfect supercell, and band edges in the primitive cell, in our DFT code (120 atoms): 25 s on one H100.", "r²SCAN in our DFT code: both charges' relaxations, the points of both curves, and the searches for lower electronic states (121 atoms): 725 s on 32 vCPUs (AMD EPYC).", "r²SCAN relaxation of the perfect supercell, and band edges in the primitive cell, in our DFT code (120 atoms): 51 s on 32 vCPUs (Intel Xeon)."]}